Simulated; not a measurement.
{"formula": "AgAu(CN)4", "space_group": "P2/c", "property": "electric field gradients and quadrupole couplings", "method": {"name": "r²SCAN", "program": "dft", "known_error": "These runs use's own PAW data, which differ from the ground state's."}, "notes": ["The gradients are for atoms at rest. Vzz is the tensor's principal value of largest size. A coupling is the size of eQVzz/h, for the isotope's tabulated quadrupole moment Q (Stone, IAEA, INDC(NDS)-0833, 2021). A site's number counts its element's sites in the structure's order.", "Spin–orbit coupling is left out, which can move the gradients at and beside Au. In our tests it moved some heavy elements' by next to nothing, and Bi's in Bi₂Se₃ by over half.", "The remaining notes are on the crystal's structure and ground state.", "The gap in r²SCAN is typically 20 to 30% too narrow, by our tests."], "values": {"sites": {"Ag": {"Vzz_1e21_V_per_m2": -7.75, "asymmetry": 0.52}, "Au": {"Vzz_1e21_V_per_m2": 63.8, "asymmetry": 0.02, "Vzz_axis": "at 90° to its shortest bond (to C)", "isotope": "197Au", "quadrupole_coupling_size_MHz": 844, "highest_NQR_line_MHz": 422}, "C1": {"Vzz_1e21_V_per_m2": -4.32, "asymmetry": 0.03}, "C2": {"Vzz_1e21_V_per_m2": -4.35, "asymmetry": 0.01}, "N1": {"Vzz_1e21_V_per_m2": -6.63, "asymmetry": 0.12, "isotope": "14N", "quadrupole_coupling_size_MHz": 3.28, "highest_NQR_line_MHz": 2.56}, "N2": {"Vzz_1e21_V_per_m2": -7.02, "asymmetry": 0.1, "isotope": "14N", "quadrupole_coupling_size_MHz": 3.47, "highest_NQR_line_MHz": 2.69}}}, "structure": {"cell": {"a": 6.072, "b": 5.245, "c": 13.075, "beta": 109.3}, "sites": [["Ag", "2e", 0, 0.2645, 0.25], ["Au", "2b", 0.5, 0.5, 0], ["C", "4g", 0.3043, 0.4578, 0.095], ["C", "4g", 0.3368, 0.2043, 0.9109], ["N", "4g", 0.1916, 0.4282, 0.1498], ["N", "4g", 0.2477, 0.0266, 0.8628]], "relaxed_in": "r²SCAN", "starting_structure": "a calculated one from the Materials Cloud three-dimensional crystals database, as copied in the data set Massive Atomic Diversity"}, "ground_state": {"method": "r²SCAN", "program": "dft", "energy_above_hull_meV_per_atom": 586, "magnetic_order": "none"}, "notes_on_the_results": {"notes": ["Among the atoms of Au, Vzz lies along 2 different directions.", "By Löwdin's projections in the DFT code, Au's d orbitals hold 9.08 electrons, and dxy + dx²−y² − (dxz + dyz)/2 − dz² is −0.59, with z along the axis of Vzz. These counts move charge from anions to cations, so they compare only between sites with like neighbours, and to about 0.03 electron. A positive imbalance makes Vzz more positive, but uneven p orbitals, which aren't counted, often outweigh it.", "The gradient at Au is less sure than the known error says. Those of linear gold(I) were 11 to 38% too small, and those of square-planar gold(III) up to 1.9 mm/s off, most of all where the measured one is near zero."]}, "run_times": {"this_property": ["r²SCAN single point with electric field gradients (20 atoms, 100 k-points): 30 s on 4 vCPUs (Intel Xeon).", "r²SCAN single point (20 atoms, 100 k-points): 10 s on 16 vCPUs (AMD EPYC).", "Together these used 4.7 vCPU-minutes."]}}